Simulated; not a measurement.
{"material": "amorphous SiO₂/largely crystalline HfO₂ with an oxide layer of 75% Ac and 25% Eu", "family": "dipole layers between amorphous silica and largely crystalline hafnia", "design": {"dopant": "Eu", "codopant": "Ac", "share": 75}, "added_cations_1e14_per_cm2": {"Ac": 5.44, "Eu": 1.81}, "method": "Learned potentials made this structure. NEP89 quenched the two films, and PET-MAD relaxed them, and then, with every mass set to 25 u, melted the middle of the stack at 5000 K, held it at 3200 K for 4.5 ps, cooled it to 1400 K in 9 ps and then to 100 K, and relaxed it. r²SCAN in VASP at 420 eV (PAW, Γ point, dipole correction) then relaxed it for up to 12 steps, towards 0.12 eV/Å. Atoms tagged 0 stayed where the potentials put them, and those tagged 2 moved as one body. A threshold shift is the vacuum step of a blank, which is the same stack with a layer of HfO₂, less this stack's. The learned potential is poor for open 4f shells, so it melted Y in place of Eu, and only the DFT relaxation tells the two apart. There Eu is trivalent, with its 4f electrons held in the core, so their levels are left out of the gap. Our DFT code has no PAW file of Eu, Gd or Yb with 4f in the core, so VASP calculated these cells. The undoped ones are our DFT code's.", "check_against_measurements": "This method missed its check: for six elements, differences between mean shifts were 0.32 V off, where 0.25 was allowed and predicting no change gives 0.44. That supports a large change's direction, and not its size. The other quantities are unchecked. No measured shift was compared for Ac. No measured shift was compared for Eu.", "limits": "There is no silicon channel, gate metal or fixed charge, and the layer was put at the interface by hand. The potentials have no explicit long-range electrostatics. PET-MAD's energies favour large dipoles more than r²SCAN's do, so it probably exaggerates differences between layers. The slab's free faces can set its gap. The melt's height is fixed by an assumed volume for each oxide, which the added thickness mostly repeats.", "note": "This is one small glass. Its step scatters from glass to glass by 0.6 to 1.2 V, depending on the layer, so only the mean of many is a prediction. A state's shares are of its weight inside VASP's PAW spheres, and another division would give other shares.", "zero_of_the_shifts": "The blank only adds HfO₂ to HfO₂, which should shift nothing, yet its vacuum step lies 0.26 ± 0.05 V from that of the stack with no layer, for an unknown cause. So the zero of these shifts is unsure by about that much, and those from the blank were mostly more negative than the measured ones.", "threshold_shift_of_all_cells_V": {"mean": -0.591, "standard_error": 0.068, "cells": 127, "mean_from_the_stack_with_no_layer": -0.326}, "r2SCAN": {"vacuum_step_hafnia_less_silica_eV": -1.299, "slab_gap_eV": 3.893, "highest_filled_state_shares": {"O": 0.88, "Si": 0.01, "Hf": 0.0, "Ac": 0.08, "Eu": 0.04}, "lowest_empty_state_shares": {"O": 0.14, "Si": 0.0, "Hf": 0.86, "Ac": 0.0, "Eu": 0.0}, "threshold_shift_V": -0.345, "largest_force_left_eV_per_angstrom": 0.359, "dopants": {"Ac": {"effective_coordination_number": 6.17, "oxygen_bond_angstrom": 2.539, "share_of_its_oxygens_on_Si": 0.61, "share_of_its_oxygens_on_Hf": 0.39}, "Eu": {"effective_coordination_number": 4.54, "oxygen_bond_angstrom": 2.298, "share_of_its_oxygens_on_Si": 0.91, "share_of_its_oxygens_on_Hf": 0.0}}, "Si_O_Si_bridges": 39, "oxygens_on_one_Si": 18, "O_O_bonds": 0}, "structure_from_the_learned_potentials": {"cell_angstrom": [10.5, 10.5, 30.0], "elements": "O O O O O O Si Si Si O O O Si O Si Si Si Si O O O O O Si O O O Si O O Si O O O Si O O O Si O O Si O O O O O Si Si O Si O O O O O Si O O Si O Si O Si Si Si O O Si O O O O Hf Hf O Hf Hf O O Hf O O O Hf O O O O O O O Hf O Hf O O O O O Hf Hf O O O Hf Hf Hf O Hf O Hf O O O Hf O Hf O O O O O Hf O O O O O Hf O O Hf O Hf O O O Hf O O Hf Hf O O O Ac O O Eu O Ac O O O Ac Ac Ac O Ac O Eu O O", "tags": "11001100000011010001100001110101101101101100000100001011100001010101011112222112122221212122212121222122211211112112121221211112221211111111221211111111111111111111", "positions_angstrom": [[0.618, 6.199, 12.22], [3.54, 5.406, 10.889], [2.245, 6.961, 6.068], [9.739, 0.756, 5.282], [1.778, 1.472, 14.377], [7.904, 9.991, 8.994], [4.377, 3.445, 6.85], [8.325, 4.834, 6.63], [2.793, 5.748, 6.996], [3.972, 4.904, 6.217], [1.731, 2.239, 8.92], [9.006, 8.667, 5.609], [6.154, 7.62, 14.144], [4.679, 6.981, 14.315], [6.05, 4.673, 8.858], [9.026, 10.114, 10.197], [5.438, 9.182, 6.686], [8.047, 7.608, 6.406], [8.058, 1.578, 7.052], [3.285, 2.927, 11.046], [3.414, 7.884, 10.661], [2.16, 9.079, 7.819], [0.265, 2.458, 6.858], [9.608, 6.411, 8.641], [4.755, 3.789, 8.41], [6.978, 4.062, 10.038], [4.102, 2.263, 15.44], [0.817, 1.018, 13.092], [3.973, 8.956, 6.01], [9.102, 4.367, 12.008], [6.451, 1.424, 6.93], [8.946, 1.116, 10.732], [9.905, 3.812, 15.152], [10.213, 9.863, 7.489], [10.35, 5.121, 11.293], [0.863, 4.108, 10.55], [1.187, 9.284, 5.411], [5.547, 6.158, 9.528], [9.047, 2.54, 14.684], [9.506, 5.06, 7.742], [9.469, 6.07, 10.207], [3.882, 4.19, 11.902], [5.422, 9.258, 8.329], [1.712, 4.614, 7.468], [3.032, 2.526, 6.736], [6.487, 8.022, 6.28], [5.645, 2.652, 6.218], [3.897, 6.6, 9.84], [9.346, 2.083, 6.192], [3.34, 6.514, 8.309], [2.411, 8.58, 6.283], [6.914, 4.845, 7.477], [8.298, 9.122, 11.352], [8.411, 7.38, 8.015], [1.138, 1.758, 11.664], [0.036, 9.471, 9.888], [1.754, 2.72, 10.515], [0.404, 7.352, 8.412], [8.251, 6.157, 5.693], [1.647, 2.975, 7.49], [6.047, 0.08, 6.126], [2.952, 1.045, 15.434], [5.942, 1.275, 8.463], [6.871, 9.715, 11.946], [10.173, 9.781, 5.868], [6.313, 10.323, 9.142], [8.738, 3.546, 5.708], [5.946, 10.252, 10.712], [0.667, 8.96, 8.432], [7.59, 2.93, 14.018], [0.942, 9.952, 12.845], [6.219, 8.38, 12.637], [5.828, 3.599, 17.056], [2.088, 4.384, 23.186], [9.085, 4.377, 23.192], [0.336, 0.242, 22.894], [0.341, 6.967, 24.288], [7.591, 8.064, 20.539], [5.554, 9.41, 21.053], [7.339, 5.492, 22.907], [9.024, 0.073, 19.148], [7.339, 0.243, 22.901], [5.59, 5.823, 24.718], [0.32, 2.964, 22.703], [3.837, 1.714, 24.287], [5.226, 6.326, 17.19], [2.086, 0.574, 24.704], [9.171, 9.489, 17.406], [5.584, 3.012, 24.672], [2.461, 9.407, 20.957], [2.096, 8.267, 24.65], [3.855, 8.216, 22.699], [0.332, 1.715, 24.286], [2.65, 5.207, 16.52], [3.846, 6.969, 24.287], [0.543, 4.345, 18.82], [9.091, 8.264, 24.664], [5.887, 6.949, 20.179], [2.092, 5.827, 24.71], [2.079, 3.014, 24.653], [5.591, 9.629, 23.183], [10.003, 7.767, 17.895], [9.087, 0.569, 24.712], [3.84, 0.243, 22.892], [5.596, 8.265, 24.662], [7.386, 3.146, 20.569], [5.686, 10.466, 19.272], [5.59, 4.378, 23.195], [3.508, 6.362, 19.61], [3.598, 2.996, 20.66], [2.08, 4.251, 21.04], [5.402, 5.428, 18.854], [5.582, 0.569, 24.71], [8.654, 1.78, 16.069], [0.459, 10.014, 19.068], [7.335, 1.715, 24.294], [7.232, 9.284, 18.966], [9.086, 9.628, 23.185], [3.948, 9.258, 18.859], [9.094, 5.822, 24.716], [3.845, 2.964, 22.706], [9.683, 6.233, 16.744], [3.843, 5.491, 22.902], [2.265, 0.064, 19.343], [9.827, 1.621, 13.55], [5.486, 3.879, 20.972], [9.505, 2.098, 19.375], [9.078, 3.012, 24.67], [7.333, 2.962, 22.709], [2.089, 9.633, 23.179], [1.507, 7.36, 17.969], [0.337, 5.49, 22.901], [3.999, 8.062, 20.583], [7.078, 1.347, 19.797], [0.322, 3.187, 20.51], [9.095, 4.095, 21.104], [4.173, 1.426, 19.488], [7.006, 0.485, 12.902], [2.128, 5.493, 18.377], [3.75, 3.946, 18.792], [0.335, 8.214, 22.702], [7.343, 6.969, 24.294], [4.384, 2.361, 17.495], [7.345, 8.213, 22.704], [7.226, 4.511, 19.119], [3.695, 10.173, 15.096], [5.263, 4.598, 14.871], [5.486, 4.131, 12.293], [1.839, 1.774, 20.358], [1.905, 8.106, 12.378], [3.154, 4.404, 13.339], [6.697, 0.496, 15.34], [2.61, 1.108, 17.092], [5.551, 0.725, 17.406], [6.433, 8.681, 15.288], [1.22, 5.279, 14.556], [7.187, 6.029, 11.558], [3.575, 8.024, 16.226], [7.084, 6.298, 13.946], [8.963, 4.107, 17.444], [8.848, 9.671, 20.957], [7.732, 2.516, 11.787], [9.011, 7.178, 19.505], [1.993, 7.485, 14.425]]}, "structure_after_r2SCAN": {"cell_angstrom": [10.5, 10.5, 30.0], "elements": "O O O O O O Si Si Si O O O Si O Si Si Si Si O O O O O Si O O O Si O O Si O O O Si O O O Si O O Si O O O O O Si Si O Si O O O O O Si O O Si O Si O Si Si Si O O Si O O O O Hf Hf O Hf Hf O O Hf O O O Hf O O O O O O O Hf O Hf O O O O O Hf Hf O O O Hf Hf Hf O Hf O Hf O O O Hf O Hf O O O O O Hf O O O O O Hf O O Hf O Hf O O O Hf O O Hf Hf O O O Ac O O Eu O Ac O O O Ac Ac Ac O Ac O Eu O O", "tags": "11001100000011010001100001110101101101101100000100001011100001010101011112222112122221212122212121222122211211112112121221211112221211111111221211111111111111111111", "positions_angstrom": [[0.653, 6.252, 12.147], [3.481, 5.451, 10.851], [2.245, 6.961, 6.068], [9.739, 0.756, 5.282], [1.599, 1.427, 14.348], [7.906, 9.974, 8.991], [4.377, 3.445, 6.85], [8.325, 4.834, 6.63], [2.793, 5.748, 6.996], [3.972, 4.904, 6.217], [1.731, 2.239, 8.92], [9.006, 8.667, 5.609], [6.071, 7.545, 14.089], [4.58, 6.925, 14.104], [6.05, 4.673, 8.858], [9.038, 10.12, 10.194], [5.438, 9.182, 6.686], [8.047, 7.608, 6.406], [8.058, 1.578, 7.052], [3.273, 2.95, 10.99], [3.537, 7.958, 10.614], [2.16, 9.079, 7.819], [0.265, 2.458, 6.858], [9.608, 6.411, 8.641], [4.755, 3.789, 8.41], [7.0, 4.055, 10.006], [3.856, 2.281, 15.379], [0.668, 1.038, 13.039], [3.973, 8.956, 6.01], [9.124, 4.391, 12.011], [6.451, 1.424, 6.93], [8.967, 1.133, 10.683], [9.797, 4.034, 14.932], [10.213, 9.863, 7.489], [10.362, 5.142, 11.277], [0.844, 4.123, 10.5], [1.187, 9.284, 5.411], [5.547, 6.15, 9.511], [8.991, 2.691, 14.622], [9.506, 5.06, 7.742], [9.465, 6.075, 10.198], [3.853, 4.223, 11.845], [5.422, 9.258, 8.329], [1.712, 4.614, 7.468], [3.032, 2.526, 6.736], [6.487, 8.022, 6.28], [5.645, 2.652, 6.218], [3.918, 6.628, 9.826], [9.346, 2.083, 6.192], [3.34, 6.514, 8.309], [2.411, 8.58, 6.283], [6.914, 4.845, 7.477], [8.332, 9.13, 11.355], [8.411, 7.38, 8.015], [1.114, 1.798, 11.66], [0.045, 9.479, 9.873], [1.734, 2.738, 10.502], [0.404, 7.352, 8.412], [8.251, 6.157, 5.693], [1.647, 2.975, 7.49], [6.047, 0.08, 6.126], [2.861, 0.941, 15.262], [5.942, 1.275, 8.463], [6.899, 9.694, 11.964], [10.173, 9.781, 5.868], [6.319, 10.321, 9.148], [8.738, 3.546, 5.708], [5.98, 10.25, 10.726], [0.667, 8.96, 8.432], [7.482, 2.931, 14.029], [0.688, 9.973, 12.77], [6.26, 8.342, 12.62], [5.702, 3.586, 17.079], [2.053, 4.302, 22.885], [9.05, 4.295, 22.891], [0.302, 0.16, 22.593], [0.307, 6.885, 23.986], [7.528, 7.996, 20.202], [5.535, 9.315, 20.782], [7.304, 5.411, 22.606], [8.894, 0.1, 18.929], [7.304, 0.162, 22.6], [5.556, 5.741, 24.417], [0.286, 2.882, 22.402], [3.803, 1.632, 23.986], [5.407, 6.268, 16.978], [2.052, 0.492, 24.403], [9.011, 9.634, 17.078], [5.55, 2.93, 24.37], [2.416, 9.327, 20.673], [2.062, 8.185, 24.349], [3.82, 8.134, 22.398], [0.298, 1.633, 23.985], [2.722, 5.408, 16.408], [3.811, 6.887, 23.986], [0.496, 4.322, 18.567], [9.057, 8.182, 24.363], [5.87, 6.873, 19.924], [2.057, 5.745, 24.409], [2.045, 2.932, 24.352], [5.557, 9.547, 22.882], [10.075, 7.985, 17.624], [9.053, 0.487, 24.411], [3.806, 0.162, 22.591], [5.561, 8.183, 24.361], [7.42, 3.079, 20.283], [5.607, 10.412, 19.013], [5.556, 4.296, 22.894], [3.54, 6.278, 19.356], [3.531, 2.922, 20.371], [2.03, 4.186, 20.795], [5.356, 5.268, 18.579], [5.548, 0.487, 24.409], [8.778, 2.017, 16.099], [0.326, 9.964, 18.772], [7.301, 1.633, 23.993], [7.171, 9.26, 18.697], [9.052, 9.546, 22.884], [3.931, 9.179, 18.617], [9.06, 5.74, 24.415], [3.811, 2.883, 22.405], [9.985, 6.463, 16.415], [3.808, 5.409, 22.601], [2.174, -0.026, 19.052], [9.699, 1.707, 13.49], [5.445, 3.742, 20.668], [9.326, 2.094, 19.277], [9.044, 2.93, 24.369], [7.299, 2.88, 22.408], [2.055, 9.551, 22.878], [1.523, 7.488, 17.976], [0.303, 5.408, 22.6], [3.984, 7.98, 20.298], [7.0, 1.259, 19.587], [0.279, 3.17, 20.226], [9.081, 4.102, 20.848], [4.099, 1.318, 19.277], [7.043, 0.433, 12.951], [2.053, 5.572, 18.197], [3.577, 3.85, 18.552], [0.301, 8.132, 22.4], [7.309, 6.887, 23.992], [4.309, 2.257, 17.315], [7.31, 8.131, 22.403], [7.234, 4.519, 18.955], [3.612, 10.145, 14.731], [5.193, 4.545, 14.771], [5.458, 4.172, 12.204], [1.742, 1.714, 20.018], [1.95, 8.24, 12.345], [3.121, 4.39, 13.281], [7.202, 0.217, 15.423], [2.573, 0.8, 16.954], [5.554, 0.679, 17.171], [6.264, 8.544, 15.311], [1.18, 5.433, 14.493], [7.201, 6.054, 11.54], [3.653, 8.077, 16.083], [7.037, 6.246, 13.949], [8.916, 4.438, 17.206], [8.8, 9.598, 20.683], [7.682, 2.516, 11.759], [8.939, 7.214, 19.046], [1.92, 7.654, 14.411]]}, "run_times": ["melt and quench of 2 cells with the learned potential PET-MAD, 64 runs (164 atoms): 3,180 to 7,196 s each on 4 vCPUs (AMD EPYC).", "r²SCAN relaxation in VASP, 128 runs (164 atoms): 1,221 to 12,076 s each on 16 vCPUs (AMD EPYC, Intel Xeon).", "HSE06 single point in VASP, 4 runs (164 atoms): 1,514 to 2,201 s each on 16 vCPUs (AMD EPYC)."]}